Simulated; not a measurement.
{"formula": "RhPdZn6", "space_group": "P4/mmm", "property": "relaxed structure and formation energy", "method": {"name": "r²SCAN", "program": "dft", "known_error": "On alloys and other crystals with few anions or none in our tests, it missed measured formation enthalpies by 0.05 eV per atom and volumes by 1.5% on average. Its competing phases and elements may have used any of our builds. Put on one zero, their energies agreed within 0.13 meV per atom in nine of ten, but about one magnetic run in fifty ended in another state."}, "notes": ["A learned potential took the relaxation's first steps, and DFT finished it. No distortion of lower symmetry was looked for, except any that an order of spins or orbitals brings, so the crystal may be unstable against one.", "The hull is built from a list of measured and predicted phases of these elements, in the same method. Most of those were relaxed by a learned potential and then loosely by DFT, which in a few left the potential's cell as it was.", "In our tests the cohesive energies of 22 transition metals missed by 0.4 eV per atom on average, and a compound carries its elements' errors in proportion.", "The states at the Fermi level are averaged over about 0.1 eV.", "A label such as Zn1 counts that element's sites, in the structure's order.", "The formation energy is relative to fcc Rh, fcc Pd (ferromagnetic in r²SCAN, unlike the real metal; the moments lower that metal by about 10 meV per Pd atom) and hcp Zn.", "Our list of phases has no other structure of this formula, so none was compared."], "values": {"formation_energy_eV_per_atom": -0.353, "energy_above_hull_meV_per_atom": 28, "cohesive_energy_eV_per_atom": 2.65, "band_gap_eV": 0.0, "states_at_fermi_level_per_eV_per_atom": 0.35, "unenhanced_sommerfeld_coefficient_mJ_per_K2_per_mol_of_atoms": 0.83, "density_g_per_cm3": 9.14, "volume_Å3_per_atom": 13.66, "magnetic_order": "none", "dimensions_of_bonding": 3, "is_polar": false, "nearest_neighbours_Å": {"Rh–Zn": 2.67, "Zn–Zn": 2.67, "Pd–Zn": 2.68}, "neighbours": {"Rh": "12 Zn (8 at 2.67 and 4 at 2.68 Å) [cuboctahedron]", "Pd": "12 Zn (4 at 2.68 and 8 at 2.71 Å) [cuboctahedron]", "Zn1": "8 Zn at 2.67 Å and 4 Rh at 2.68 Å [cuboctahedron]", "Zn2": "4 Pd at 2.68 Å and 8 Zn at 2.71 Å [cuboctahedron]", "Zn3": "2 Rh at 2.67 Å, 8 Zn (2 at 2.67, 4 at 2.68 and 2 at 2.71 Å) and 2 Pd at 2.71 Å [cuboctahedron]"}, "shortest_distances_of_other_pairs_Å": {"Rh–Rh": 3.78, "Pd–Pd": 3.78, "Rh–Pd": 3.82}, "lowest_mixture_of_other_formulas": [{"formula": "PdZn3", "space_group": "I4/mmm", "share_of_atoms": 0.5, "formation_energy_eV_per_atom": -0.376, "structure_is_from": "the Materials Project"}, {"formula": "RhZn3", "space_group": "I4/mmm", "share_of_atoms": 0.5, "formation_energy_eV_per_atom": -0.386, "structure_is_from": "Alexandria"}], "energy_above_that_mixture_meV_per_atom": 28}, "structure": {"cell": {"a": 3.783, "c": 7.635}, "sites": [["Rh", "1a", 0, 0, 0], ["Pd", "1b", 0, 0, 0.5], ["Zn", "1c", 0.5, 0.5, 0], ["Zn", "1d", 0.5, 0.5, 0.5], ["Zn", "4i", 0, 0.5, 0.2465]], "relaxed_in": "r²SCAN", "before_relaxation": {"source": "a calculated one from the Alexandria database", "space_group": "P4/mmm", "cell": {"a": 3.834, "c": 7.726}, "sites": [["Rh", "1a", 0, 0, 0], ["Pd", "1b", 0, 0, 0.5], ["Zn", "1c", 0.5, 0.5, 0], ["Zn", "1d", 0.5, 0.5, 0.5], ["Zn", "4i", 0, 0.5, 0.2472]]}}, "notes_on_the_results": {"notes": ["No lower state came from starting with parallel or opposed spins."]}, "run_times": {"relaxation_and_ground_state": ["The learned potential PET-MAD, first guess at the structure, which DFT may not use (8 atoms): 13 s on 4 vCPUs (Intel Xeon).", "r²SCAN single point, 12 runs: from 7 s (8 atoms, 384 k-points, light settings) to 25 s (16 atoms, 196 k-points, spin-polarised, light settings) on 4 vCPUs (AMD EPYC), summing to 2.5 min.", "r²SCAN single point (16 atoms, 192 k-points, spin-polarised, light settings): 12 s on 16 vCPUs (AMD EPYC).", "r²SCAN relaxation (8 atoms, 384 k-points, 5 steps): 15 s on 4 vCPUs (AMD EPYC).", "r²SCAN relaxation (8 atoms, 810 k-points, 5 steps): 11 s on 16 vCPUs (AMD EPYC).", "r²SCAN single point with band energies (8 atoms, 432 k-points, bands at 175 k-points): 19 s on 4 vCPUs (AMD EPYC).", "Together these used 19 vCPU-minutes."]}}